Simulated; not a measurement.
{"formula": "CsMgPO4·6H2O", "space_group": "P6_3mc", "property": "spin–orbit splittings at the band edges", "method": {"name": "r²SCAN with spin–orbit coupling", "program": "dft", "known_error": "In our tests on 11 semiconductors with no atom heavier than tellurium, r²SCAN's split-off energies were typically 5% under the measured ones (in Carrier and Wei, arXiv:cond-mat/0403409), while its gaps are usually too narrow, and its spin splittings have had only one test against measurement (Sakano et al., arXiv:1205.3005)."}, "notes": ["The bands, and so the gap, were made self-consistent with spin–orbit coupling, with no atom moved.", "Coordinates of k are in the reciprocal axes of the conventional cell.", "The remaining notes are on the crystal's structure and ground state.", "The gap in r²SCAN+rVV10 is typically 20 to 30% too narrow, by our tests."], "values": {"r²SCAN_gap_without_the_coupling_eV": 5.68, "r²SCAN_gap_with_the_coupling_eV": 5.68, "valence_top_at": "near k = (0.42, 0, 0)", "conduction_bottom_at": "Γ", "valence_spin_splitting_meV": 1, "valence_spin_splitting_coefficient_α_eV_Å": "under 0.05", "conduction_spin_splitting_meV": 0, "conduction_spin_splitting_coefficient_α_eV_Å": "under 0.05"}, "structure": {"cell": {"a": 6.8, "c": 12.026}, "sites": [["Cs", "2b", "1/3", "2/3", -0.0049], ["Mg", "2b", "1/3", "2/3", 0.3807], ["H", "6c", 0.116, 0.884, 0.4264], ["H", "6c", 0.1626, 0.8374, 0.5516], ["H", "12d", 0.0195, 0.393, 0.7439], ["P", "2a", 0, 0, 0.2219], ["O", "2a", 0, 0, 0.3503], ["O", "6c", 0.124, 0.876, 0.6805], ["O", "6c", 0.186, 0.814, 0.4722], ["O", "6c", 0.4801, 0.5199, 0.2838]], "relaxed_in": "r²SCAN+rVV10", "starting_structure": "a measured one from the Crystallography Open Database"}, "ground_state": {"method": "r²SCAN+rVV10", "program": "dft", "energy_above_hull_meV_per_atom": 0, "magnetic_order": "none"}, "notes_on_the_results": {"notes": ["Without the coupling, neither edge is a threefold level that lies clear of the other bands, so no split-off energy is given.", "Spins at the valence edge: the band's two branches lie 1.4 meV apart. The edge lies 0.089 Å⁻¹ from M, where time reversal makes them meet, and under 1 meV higher than the band there. Near M they have no splitting that is linear in k, or one with a coefficient under 0.05 eV Å. The fit gives about 0.008, which is too small to be resolved here.", "Spins at the conduction edge: the band's two branches lie within 1 meV of each other. Near Γ they have no splitting that is linear in k, or one with a coefficient under 0.05 eV Å. The fit gives about 0.013, which is too small to be resolved here."]}, "run_times": {"this_property": ["r²SCAN single point (50 atoms, 32 k-points): 19 s on 4 vCPUs (AMD EPYC).", "r²SCAN single point (50 atoms, 108 k-points): 15 s on 16 vCPUs (AMD EPYC).", "r²SCAN single point with band energies, 2 runs (50 atoms, 32 k-points): 11 s (bands at 21 k-points) and 11 s (bands at 8 k-points) on 16 vCPUs (AMD EPYC).", "r²SCAN+SOC single point with band energies (50 atoms, 32 k-points, with a search for the band edges over many further k-points): 75 s on 16 vCPUs (AMD EPYC).", "Together these used 31 vCPU-minutes."]}}